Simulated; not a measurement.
{"formula": "Sc2Zr3Zn2", "space_group": "R3m", "property": "orbital make-up of the electronic states", "method": {"name": "r²SCAN, with Löwdin's projections of the states", "program": "our DFT code", "known_error": "In our tests on 61 crystals, our DFT code and VASP agreed within 0.05 eV on a centre and 1 point on a share nine times in ten, but another choice of orbitals often changes a share by 10 to 60% of itself, and typically moves a centre by 0.1 eV, or by 0.3 for an early metal's d and 0.7 for a metal's p."}, "notes": ["Our DFT code projects the states on free atoms' orbitals, made orthogonal by Löwdin's method, and our own script averages over energy, so counts and shares are approximate.", "A shell's centre is the mean energy of the middle 80% of its filled states, over all its element's atoms, and its marks are the means around their 10% and 90% points. Its count includes its share of the bonds, so a formally empty shell has one too.", "In our tests against measurement (in arXiv:1505.05245 and arXiv:2007.11150), r²SCAN put the d states of Zn and Cd 1.6 to 3.2 eV too high.", "Energies are from the Fermi level, and states are counted down to −17 eV. A shell may have gaps between its marks, so its centre is a mean and needn't be a level. Weight in a distant band can pull a mark far out, and the centre too.", "Densities of states are of both spins, and are converged to about 5%, except beside narrow peaks and in dips. Those at the Fermi level are averaged over about 0.1 eV, so beside a steep edge they take in its tail.", "The rest of the states lies in shells that aren't named, such as most elements' outer s, or in no orbital, as between the atoms. Most metals' empty p shells aren't projected on, so their neighbours' counts and shares take in part of that weight.", "The d shell of Sc is wide enough to take in part of the neighbours' states, so its weight in the filled states and at the Fermi level can be too high."], "structure": {"cell": {"a": 4.823, "c": 21.583}, "sites": [["Sc", "3a", 0, 0, 0], ["Sc", "3a", 0, 0, 0.4255], ["Zr", "3a", 0, 0, 0.164], ["Zr", "3a", 0, 0, 0.5742], ["Zr", "3a", 0, 0, 0.8373], ["Zn", "3a", 0, 0, 0.2952], ["Zn", "3a", 0, 0, 0.7058]], "relaxed_in": "r²SCAN", "starting_structure": "a calculated one from the Open Quantum Materials Database"}, "values": {"filled_shells": {"Sc 3d": {"electrons_per_atom": 1.9, "centre_eV": -1.44, "lower_mark_eV": -3.9, "upper_mark_eV": -0.3}, "Zr 4d": {"electrons_per_atom": 3.3, "centre_eV": -1.6, "lower_mark_eV": -3.1, "upper_mark_eV": -0.5}, "Zn 3d": {"electrons_per_atom": 9.9, "centre_eV": -7.26, "lower_mark_eV": -7.4, "upper_mark_eV": -7.1}}, "states_at_the_fermi_level_per_eV_per_atom": 0.3, "mean_states_per_eV_per_atom_in_ranges_from_the_fermi_level": {"−1.5 to 0 eV": 0.86, "−0.3 to 0 eV": 0.44, "0 to 0.3 eV": 0.83, "0 to 1.5 eV": 1.13}, "shares_at_the_fermi_level_percent": {"Zr 4d": 45, "Sc 3d": 39, "Zn 3d": 1, "the rest": 15}, "states_at_the_fermi_level_per_eV_per_atom_of_its_element": {"Sc 3d": 0.41, "Zr 4d": 0.32, "Zn 3d": 0.007}}, "ground_state": {"method": "r²SCAN", "program": "our DFT code", "energy_above_hull_meV_per_atom": 62, "magnetic_order": "none"}, "notes_on_the_results": {"notes": ["Within 1.5 eV of the Fermi level the density of states, per eV and atom and averaged over about 0.1 eV, is highest (1.65) at +1.15 eV. Within 1.5 eV of the Fermi level it is lowest (0.25) at −0.05 eV."]}, "run_times": {"this_property": ["Our DFT code, r²SCAN single point with density of states (7 atoms, 9×9×9 k-mesh, 16×16×16 k-mesh for the density of states): 31 s on 16 vCPUs (AMD EPYC)."]}}